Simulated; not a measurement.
{"formula": "SbAsP2", "space_group": "R3m", "property": "Bader charges", "method": {"name": "r²SCAN+rVV10, with Bader's analysis of the density", "program": "our DFT code", "known_error": "In our tests on over 100 crystals, our DFT code's and VASP's mean charges of an element differed by 0.01 e in the median, and by about 0.3 e at most, in perchlorates, where our DFT code's match a calculation with all the electrons."}, "notes": ["Sites are numbered by element in the order of the structure's list, and are given only where an element's atoms differ by 0.05 e or more.", "A Bader charge is not an oxidation state: in a salt it's usually smaller, and in an alloy it also counts how the atoms share the space.", "Our own script averages the atoms' charges, and gives any maximum of the density on a bond between two like atoms of a non-metal or metalloid to those atoms.", "Electrons between the atoms, as in an electride, count as an atom's unless the density has a maximum there.", "The values leave out spin–orbit coupling."], "structure": {"cell": {"a": 3.673, "c": 23.057}, "sites": [["Sb", "3a", 0, 0, 0], ["As", "3a", 0, 0, 0.1952], ["P", "3a", 0, 0, 0.4761], ["P", "3a", 0, 0, 0.7291]], "relaxed_in": "r²SCAN+rVV10", "starting_structure": "a calculated one from the Alexandria database"}, "values": {"mean_charges_e": {"Sb": 0.52, "As": 0.08, "P": -0.3}, "charges_of_unlike_sites_e": {"P1": -0.11, "P2": -0.49}, "mean_basin_volumes_Å3": {"Sb": 27.6, "As": 24.6, "P": 18.8}}, "ground_state": {"method": "r²SCAN+rVV10", "program": "our DFT code", "energy_above_hull_meV_per_atom": 117, "magnetic_order": "none"}, "run_times": {"this_property": ["Our DFT code, r²SCAN+rVV10 single point with Bader charges (4 atoms, 2,700 k-points): 37 s on 4 vCPUs (Intel Xeon)."]}}